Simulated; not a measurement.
{"formula": "Sc2I2Cl", "space_group": "C2/m", "property": "effective masses", "method": {"name": "r²SCAN+rVV10 without spin–orbit coupling or phonons, as the bare bands' conductivity masses, averaged over each edge's carriers at 300 K", "program": "The DFT code and BoltzTraP2 26.3.1", "known_error": "In our tests against HSE06 with spin–orbit coupling, r²SCAN's mean masses were 8% off for the electrons of 12 semiconductors and 13% off for the holes of nine, which were mostly too light."}, "notes": ["A carrier's mass is the harmonic mean over directions.", "The distance to the next band is the least at one k-point, among the states within 0.1 eV of the edge.", "Coordinates of k are in the reciprocal axes of the conventional cell."], "caution": "The crystal's structure or ground state is in some doubt; see the notes after the results.", "structure": {"cell": {"a": 17.217, "b": 3.77, "c": 10.749, "beta": 116.21}, "sites": [["Sc", "4i", 0.0535, 0, 0.2385], ["Sc", "4i", 0.4084, 0, -0.0168], ["I", "4i", 0.128, 0, 0.8317], ["I", "4i", 0.3872, 0, 0.5394], ["Cl", "4i", 0.183, 0, 0.1931]], "relaxed_in": "r²SCAN+rVV10", "starting_structure": "a calculated one from the Open Quantum Materials Database"}, "values": {"electron_mass_mₑ": 2.5, "electron_masses_by_direction_mₑ": {"along b": 1.4, "at 4° from [10−1]": 3.1, "at 24° from [101]": 6.0}, "electron_density_of_states_mass_mₑ": 3.5, "effective_density_of_conduction_states_at_300_K_per_cm3": 1.7e+20, "conduction_bottom_at": "near k = (0.01, 0.44, −0.5)", "distance_to_the_next_conduction_band_eV": 0.15, "hole_mass_mₑ": 2.8, "hole_masses_by_direction_mₑ": {"at 4° from the normal to the ab plane": 1.6, "along b": 3.1, "at 4° from a": 7.5}, "hole_density_of_states_mass_mₑ": 2.7, "effective_density_of_valence_states_at_300_K_per_cm3": 1.1e+20, "valence_top_at": "Γ", "distance_to_the_next_valence_band_eV": 0.2}, "ground_state": {"method": "r²SCAN+rVV10", "program": "dft", "energy_above_hull_meV_per_atom": 6, "magnetic_order": "none"}, "notes_on_the_results": {"notes": ["The remaining notes are on the crystal's structure and ground state.", "The crystal's relaxation moved far from the starting structure.", "At its size, the gap in r²SCAN+rVV10 is typically 20 to 40% too narrow, by our tests, and can be under half the real one."]}, "run_times": {"this_property": ["r²SCAN+rVV10 single point with band energies, 5 runs (10 atoms, 81 k-points): from 7 s (bands at 56 k-points) to 28 s (bands at 320 k-points) on 16 vCPUs, summing to 86 s.", "r²SCAN+rVV10 single point with band energies (10 atoms, 81 k-points, bands at 1 k-point): 19 s on 4 vCPUs (Intel Xeon).", "BoltzTraP2, band interpolation and Boltzmann transport (10 atoms, 6 bands, 564 irreducible k-points): 5 s on 4 vCPUs (AMD EPYC).", "Together these used 25 vCPU-minutes."]}}